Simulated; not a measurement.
{"material": "amorphous La₂O₃", "defect": "Ca in place of La", "method": "These results are calculated by density functional theory, in the hybrid HSE06 unless a key names another functional. The film is modelled by 6 periodic cells, with no surface, which were chosen from 9 for a low energy and a wide gap. First the learned potential PET-MAD-S 1.6 quenched them from the melt at about 400 K/ps, with springs to keep hot anions from pairing. r²SCAN then aged each by keeping whichever of over 100 local disturbances lowered it, and r²SCAN+rVV10 relaxed it to zero stress. Plain r²SCAN then relaxed its atoms once more. Each site is a random La atom of a cell. The film only relaxes about the defect, and isn't melted or annealed with it, so an impurity that was there during growth may be bonded otherwise. Our plane-wave PAW DFT code relaxed each charge at fixed volume and spin, first in r²SCAN (500 eV) from distorted starts and from the neighbouring charges' structures, and then in HSE06 (450 eV) from the best of those, at Γ. Spin–orbit coupling and zero-point motion are left out. Charged cells have Kumagai and Oba's correction, and vertical levels that of Gake et al., both in our own code, with the film's dielectric constants from perturbation theory in r²SCAN, at Γ in one to three of its cells.", "known_error": "In our tests, mostly on vacancies, H and main-group guests in oxides and nitrides, a site's thermodynamic level in HSE06 moved by 0.05 eV in VASP at the same structures (root mean square), by 0.2 in a cell four times as large, and by 0.2 with 60% more starts, which moved a mean of six sites by 0.1. Most hardly moved, and a few by 1 eV or more. Those starts moved HSE06's vertical levels by 0.4 eV, and formation energies in both HSE06 and r²SCAN by 0.2, apart from two sites in Si₃N₄. Where we compared them, HSE06's gaps of such cells lay from about 1.5 eV under measured ones (SiO₂ and AlN) to about 1 over (Nb₂O₅), so whether a level near an edge is in a real film's gap isn't settled.", "check_against_measurements": "In HSE06, eleven vertical levels in amorphous oxides were 0.9 eV from measured absorption, photoemission and detrapping energies (root mean square), which misses our bar of 0.6, though an absorption also has the attraction that these leave out. The error in a change was 1.2 eV, against 2.1 for predicting none. HSE06's thermodynamic levels in two silicate glasses failed against redox potentials in melts: under 80% of pairs were in order, and changes were worse than predicting none. A melt compensates each charge and these cells don't, and the errors follow the defect's charge, by about 1 eV for each unit.", "definitions": "A level is the Fermi level at which two relaxed charges are equal in energy, whatever barrier lies between them. A vertical level keeps the atoms of its first charge, and has no attraction between electron and hole. Each method's edges are its own highest filled and lowest empty levels of the same cell with nothing added. They can be tail states, and they and the film's own traps can lie on the miscoordinated atoms that a fast quench leaves. U is the level at which a charge gains an electron less that at which it loses one. It is given only at sites where every carrier is on or beside the defect, and the spin on the Ca changes in both steps with no bond between anions made or broken, so its mean needn't be the difference of the mean levels. A carrier counts as spread if under about half of it lies in a sphere of 15 atoms' volume. So small a cell can't hold a shallow, hydrogen-like state. A state with no unpaired electron is spin-restricted. Each method has its own state of each charge, which is the lowest that it found, except that one with a spread carrier has to be 0.7 eV lower to count, and one with a carrier trapped elsewhere 0.5 eV. Charges that weren't tried can be lower, as the film itself can trap further carriers. A bond is any contact within 0.45 Å of the covalent radii's sum that no third atom bridges at over 80°. Formation energies have the Fermi level at the method's own valence edge, and exchange atoms with fcc Ca and double hcp La. They leave out what the glass itself gained, where undoing the defect shows a gain. If the Ca held all the change, its formal valence would be the charge plus 3. An atom's spin or share is that in its Voronoi cell.", "charges_tried": ["0", "−1"], "site": "2 of 6", "place_angstrom": [8.39, 9.95, 6.96], "bonds_of_the_La_that_was_there_in_r2scan": "O at 2.32, O at 2.41, O at 2.45, O at 2.47, O at 2.51, O at 2.62 Å", "the_host_cells_atoms_by_number_of_bonds_in_r2scan": {"La": {"5": 3, "6": 22, "7": 17}, "O": {"3": 2, "4": 45, "5": 16}}, "structure_before_relaxing_made_from_the_r2scan_host": {"lattice_angstrom": [[12.335, 0.01, 0.877], [-0.002, 11.913, -0.196], [0.878, -0.191, 12.396]], "positions_angstrom": {"La1": [11.72, 5.11, 2.46], "La2": [-0.55, 11.29, 6.89], "La3": [0.9, 1.71, 1.1], "La4": [11.91, 8.24, 10.0], "La5": [2.47, 1.95, 6.88], "La6": [9.35, 4.81, 5.57], "La7": [5.28, 7.83, 4.28], "La8": [2.35, 6.82, 10.93], "La9": [1.89, 8.21, 2.51], "La10": [5.73, 7.85, 12.79], "La11": [8.53, 6.84, 8.87], "La12": [2.26, 8.27, 6.53], "La13": [7.99, 1.18, 5.45], "La14": [11.58, 1.24, 11.37], "La15": [6.01, 4.24, 5.28], "La16": [12.45, 4.73, 8.74], "La17": [10.78, 10.87, 4.15], "La18": [6.68, 4.96, 1.93], "La19": [8.9, 7.6, 3.57], "La20": [12.09, 2.6, 5.4], "La21": [7.6, 1.67, 12.26], "La22": [9.28, 2.29, 2.24], "La23": [8.81, 10.61, 10.52], "La24": [4.78, 1.64, 3.23], "La25": [5.71, 0.94, 9.25], "La26": [4.99, 11.0, 5.89], "La27": [4.18, 5.23, 8.03], "La28": [11.47, 10.15, 0.89], "La29": [1.86, 11.37, 3.78], "La30": [7.36, 10.86, 2.18], "La31": [6.46, 4.61, 10.71], "La32": [4.02, 11.33, 0.02], "La33": [5.31, 8.68, 8.92], "La34": [8.42, 8.11, 0.33], "La35": [2.36, 10.85, 9.66], "La36": [3.16, 4.82, 1.18], "La37": [2.68, 2.66, 10.33], "La38": [10.42, 4.86, 11.69], "La39": [9.26, 2.66, 8.71], "La40": [11.43, 7.8, 6.16], "La41": [2.6, 4.99, 4.57], "O42": [13.7, 0.99, 9.83], "O43": [10.68, 9.62, 11.58], "O44": [9.04, 0.3, 3.48], "O45": [5.75, 0.48, 1.49], "O46": [4.12, 3.51, 6.28], "O47": [9.9, 0.02, 6.37], "O48": [3.83, 12.54, 10.68], "O49": [4.22, 10.81, 8.15], "O50": [10.41, 9.34, 8.23], "O51": [6.82, 8.51, 2.63], "O52": [7.16, 2.91, 3.63], "O53": [9.44, 6.22, 1.58], "O54": [1.07, 9.84, 7.94], "O55": [4.53, 5.93, 11.65], "O56": [6.68, -0.18, 10.95], "O57": [13.6, 3.72, 6.82], "O58": [6.92, 11.98, 7.09], "O59": [12.28, 0.83, 3.84], "O60": [8.77, 4.7, 9.81], "O61": [4.46, 9.42, 14.0], "O62": [2.85, 0.79, 2.04], "O63": [1.49, 7.08, 4.57], "O64": [8.97, 3.46, 13.06], "O65": [13.6, 8.9, 11.7], "O66": [9.36, 6.72, 6.78], "O67": [0.82, 0.82, 5.74], "O68": [2.44, 3.52, 12.39], "O69": [7.61, 9.08, 9.07], "O70": [3.99, 6.8, 2.36], "O71": [4.2, 6.32, 5.82], "O72": [7.81, 3.28, 6.62], "O73": [9.55, 9.46, 2.18], "O74": [2.21, 4.11, 8.59], "O75": [9.97, 7.04, 10.69], "O76": [10.15, 0.45, 9.63], "O77": [0.04, 12.14, -0.8], "O78": [4.74, 3.26, 9.47], "O79": [6.17, 6.3, 8.95], "O80": [8.75, 0.69, 0.34], "O81": [6.63, 6.41, 0.06], "O82": [4.5, 4.07, 3.35], "O83": [7.11, 6.02, 4.21], "O84": [11.06, 3.02, 0.91], "O85": [7.36, 2.37, 10.06], "O86": [0.24, 6.95, 7.19], "O87": [5.2, 3.7, 0.49], "O88": [6.73, 9.67, 0.01], "O89": [1.15, 6.62, 0.94], "O90": [3.41, 9.48, 4.81], "O91": [10.41, 3.51, 3.92], "O92": [3.61, 9.33, -1.38], "O93": [6.29, -0.03, 4.3], "O94": [11.18, 3.22, 10.17], "O95": [3.25, 7.37, 8.6], "O96": [12.62, 5.98, 11.01], "O97": [12.51, -1.95, 6.03], "O98": [9.59, 9.13, 5.15], "O99": [1.11, 3.88, 2.87], "O100": [6.24, 9.04, 6.2], "O101": [10.73, 3.74, 7.1], "O102": [12.7, 9.93, 2.89], "O103": [10.87, 6.38, 4.28], "O104": [3.54, 0.73, 5.07], "Ca105": [8.39, 9.95, 6.96]}}, "gap_in_hse06_ev": 4.82, "gap_in_r2scan_ev": 3.8, "levels": [{"charges": "0/−1", "above_valence_edge_in_hse06_ev": 0.69, "below_conduction_edge_in_hse06_ev": 4.13, "above_valence_edge_in_r2scan_ev": 0.09, "notes_on_hse06": ["Here the spin changes on the atoms beside the Ca, and hardly on the Ca itself."]}], "vertical_levels": [{"from_charge": "0", "to_charge": "−1", "above_valence_edge_in_hse06_ev": 2.28, "below_conduction_edge_in_hse06_ev": 2.55}], "states_in_hse06": [{"charge": "0", "unpaired_electrons": 1, "carriers": "on or beside the defect", "lowest_of_the_charges_tried_at_fermi_levels": "below 0.69 eV", "formation_energy_in_r2scan_ev": 3.36, "bonds_of_the_added_Ca": "O at 2.24, O at 2.28, O at 2.32, O at 2.43, O at 2.47 Å", "atoms_with_most_spin": [{"atom": "O50", "spin": 0.64, "from_the_added_atom_angstrom": 2.5, "bonds": "Ca at 2.47, La at 2.63, La at 2.67, La at 2.73, La at 3.01 Å"}, {"atom": "O69", "spin": 0.34, "from_the_added_atom_angstrom": 2.3, "bonds": "Ca at 2.28, La at 2.42, La at 2.43, La at 2.46 Å"}], "other_minima": [{"uncorrected_energy_over_this_in_hse06_ev": 0.27, "unpaired_electrons": 1}], "unpaired_electrons_tried_in_either_method": [1], "starts": {"HSE06": 4, "r²SCAN": 10}, "largest_force_ev_per_angstrom": 0.028, "relaxed_positions_of_atoms_that_moved_over_0.15_angstrom": {"La1": [11.81, 4.96, 2.58], "La5": [2.57, 1.82, 6.89], "La8": [2.29, 6.65, 10.84], "La10": [5.62, 7.82, 12.65], "La12": [2.12, 8.38, 6.51], "La18": [6.81, 5.06, 1.87], "La20": [11.98, 2.44, 5.56], "La37": [2.82, 2.7, 10.34], "O42": [13.83, 1.13, 9.92], "O47": [10.25, 0.58, 6.26], "O50": [10.02, 9.43, 8.45], "O51": [6.81, 8.62, 2.78], "O53": [9.04, 6.27, 1.6], "O54": [0.94, 9.91, 8.0], "O57": [13.6, 3.61, 7.01], "O61": [4.33, 9.35, 13.85], "O67": [0.89, 0.72, 5.83], "O68": [2.56, 3.35, 12.47], "O71": [4.27, 6.17, 5.73], "O74": [2.28, 4.6, 9.01], "O82": [4.36, 3.98, 3.38], "O84": [11.15, 2.94, 1.07], "O92": [3.68, 9.41, -1.51], "O95": [3.3, 7.5, 8.43], "O96": [12.44, 6.06, 11.03], "O97": [12.45, -2.02, 6.16], "O100": [6.09, 8.95, 6.27], "Ca105": [8.17, 9.79, 6.86]}}, {"charge": "−1", "unpaired_electrons": 0, "lowest_of_the_charges_tried_at_fermi_levels": "above 0.69 eV", "formation_energy_in_r2scan_ev": 3.45, "correction_included_in_hse06_ev": 0.16, "bonds_of_the_added_Ca": "O at 2.24, O at 2.31, O at 2.36, O at 2.49, O at 2.53 Å", "unpaired_electrons_tried_in_either_method": [0], "starts": {"HSE06": 2, "r²SCAN": 8}, "largest_force_ev_per_angstrom": 0.015, "relaxed_positions_of_atoms_that_moved_over_0.15_angstrom": {"La1": [11.81, 4.97, 2.63], "La5": [2.59, 1.8, 6.9], "La8": [2.25, 6.64, 10.8], "La10": [5.57, 7.81, 12.63], "La18": [6.8, 5.05, 1.87], "La20": [11.99, 2.43, 5.61], "La23": [8.86, 10.56, 10.3], "La34": [8.26, 8.21, 0.33], "La37": [2.83, 2.66, 10.36], "La38": [10.31, 4.99, 11.66], "La41": [2.52, 4.89, 4.66], "O42": [13.84, 1.12, 9.93], "O47": [10.3, 0.65, 6.28], "O49": [4.22, 10.94, 8.07], "O50": [10.3, 9.49, 8.37], "O51": [6.82, 8.66, 2.83], "O53": [9.02, 6.29, 1.59], "O57": [13.62, 3.6, 7.04], "O58": [7.06, 11.86, 7.07], "O59": [12.39, 0.79, 3.95], "O61": [4.31, 9.34, 13.85], "O66": [9.26, 6.83, 6.73], "O67": [0.95, 0.72, 5.81], "O68": [2.59, 3.31, 12.5], "O74": [2.27, 4.57, 9.07], "O75": [9.84, 7.15, 10.69], "O80": [8.86, 0.81, 0.4], "O84": [11.18, 2.94, 1.13], "O88": [6.53, 9.66, 0.06], "O92": [3.61, 9.43, -1.52], "O96": [12.41, 6.05, 11.01], "O100": [6.09, 8.91, 6.27], "O101": [10.74, 3.89, 7.21], "Ca105": [8.22, 9.66, 6.94]}}]}